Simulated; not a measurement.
{"formula": "BaAl2Te4", "space_group": "P4/nbm", "property": "point defect", "of": {"defect": "interstitial H"}, "method": {"name": "DD-RSH-CAM supercell at one k-point, with the atoms held where r²SCAN+rVV10 left them after a search in PBEsol, and corrected for its size", "program": "VASP 6.6.1, with our DFT code for the band gap and the permittivities, and pydefect 0.10.1 for the correction", "known_error": "This sort of defect wasn't checked systematically, but donors' levels deeper than 0.1 eV were 0.4 eV from measured ones on average, and anion vacancies' 0.2 eV."}, "notes": ["Charges from +1 to −1 were calculated, in a supercell of 56 atoms whose images lie 13.4 Å apart. There, at one mean-value k-point, away from Γ, VASP relaxed nine defect structures with PBEsol, and then, with r²SCAN+rVV10, the best at each charge that the defect held. A relaxation stops, often at its first step in the second functional, once it is predicted to gain under 4 meV more in the first or 8 meV in the second, and that gain is counted. One that runs out of steps may have up to 50 meV left. The size correction (after Kumagai and Oba) uses a static permittivity of 8.7 to 10.6 by axis.", "VASP then ran DD-RSH-CAM on four of the defect's structures and on the perfect cell, with the atoms held. Those are the states that were stable in r²SCAN or might become so, and the hybrid hasn't tested any other charge. The valence-band top is the perfect cell's highest level, moved by r²SCAN's step from its k-point to the true top, and the gap of 2.6 eV is DD-RSH-CAM's by our DFT code. These values leave out spin–orbit coupling, which narrows the ground state's gap by 0.24 eV. DD-RSH-CAM's share of exact exchange falls from 100% at short range to 16% at long range, which is the inverse of the crystal's electronic permittivity, and is half way between at 0.4 Å.", "Only its likeliest places were calculated, so a lower one may have been missed. Only the nearest neighbours are listed, so longer bonds may be left out.", "The remaining notes are on the crystal's structure and ground state.", "The gap in r²SCAN+rVV10 is typically 20 to 30% too narrow, by our tests.", "With spin–orbit coupling a gap in r²SCAN+rVV10 is usually too narrow, so it needn't be nearer the real one than the gap without."], "structure": {"origin_choice": 2, "cell": {"a": 8.551, "c": 6.709}, "sites": [["Ba", "2a", 0.25, 0.25, 0], ["Al", "2c", 0.75, 0.25, 0], ["Al", "2d", 0.75, 0.25, 0.5], ["Te", "8m", 0.0821, 0.9179, 0.2513]], "relaxed_in": "r²SCAN+rVV10", "starting_structure": "a measured one from the Crystallography Open Database"}, "values": {"host_band_gap_eV": 2.6, "stable_charges": [1, -1], "transition_levels": [{"charges": "+1/-1", "above_valence_band_eV": 1.74, "below_conduction_band_eV": 0.86}]}, "ground_state": {"method": "r²SCAN+rVV10", "program": "our DFT code", "energy_above_hull_meV_per_atom": 0, "magnetic_order": "none"}, "notes_on_the_results": {"notes": ["As the Fermi level rises through the gap, the defect's charge goes from +1 to −1. (+1/−1) lies 1.74 eV above the valence-band top and 0.86 eV below the conduction-band bottom. It takes more than one electron at once (negative U), and there the charge 0 lies 0.36 eV higher.", "Counting from the valence-band top, the study from r²SCAN+rVV10's energies, in HSE06's gap of 2.3 eV, has (+1/0) at 1.49 eV; (0/−1) at 1.51 eV. That puts (+1/0) 0.76 eV and (0/−1) 0.74 eV below HSE06's conduction-band bottom. That study's energy at a charge of 0 isn't plain r²SCAN's, whose self-interaction tends to spread a carrier. The trapped electron's energy is taken from its orbital, as calculated in the same structure without that carrier.", "At a charge of +1, it has 1 Te at 1.69 Å. At a charge of −1, it has 1 Al at 1.57 Å.", "With self-interaction taken out, the study in r²SCAN traps an electron 0.76 eV from the conduction-band bottom, at a charge of 0. Methods can differ by half an eV or more on such a carrier, even on one structure."]}, "run_times": {"this_property": ["Our DFT code, r²SCAN DFPT permittivity and Born charges with their ground state (14 atoms, 36 k-points, further k-points of its own for the field's response): 49 s on 16 vCPUs (AMD EPYC).", "Our DFT code, RPA@r²SCAN dielectric matrix at one q-point with its ground state (14 atoms, 2 k-points, 2,046 empty bands, 150 eV screening cutoff): 68 s on 16 vCPUs (AMD EPYC).", "Our DFT code, DD-RSH-CAM single point (14 atoms, 36 k-points): 2.6 min on 16 vCPUs (AMD EPYC).", "Our DFT code, DD-RSH-CAM's screened stand-in single point with band energies (14 atoms, 36 k-points, bands at 1 k-point): 2.7 min on 16 vCPUs (Intel Xeon).", "Our DFT code, r²SCAN single point, 2 runs (14 atoms): 11 s (24 k-points) and 13 s (72 k-points) on 4 vCPUs (AMD EPYC).", "Our DFT code, r²SCAN single point with band energies (14 atoms, 24 k-points, bands at 34 k-points): 9 s on 16 vCPUs (AMD EPYC).", "Our DFT code, r²SCAN single point with band energies, 2 runs (14 atoms): 11 s (54 k-points, bands at 4 k-points) and 12 s (24 k-points, bands at 11 k-points) on 4 vCPUs (AMD EPYC).", "Our DFT code, HSE06 single point with band energies (14 atoms, 36 k-points, bands at 1 k-point): 1.8 min on 16 vCPUs (Intel Xeon).", "Our DFT code, r²SCAN DFPT Γ-point phonons, permittivity and Born charges with their ground state (14 atoms, 36 k-points, further k-points of its own for the field's response): 14 min on 4 vCPUs (AMD EPYC 7R32).", "pydefect, finite-size charge corrections, 17 runs: 2 to 4 s each on 4 vCPUs (Intel Xeon), summing to 41 s.", "Its runs, timed or not, include those on the perfect crystal, and the semilocal search for the defect's structures."]}}